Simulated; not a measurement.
{"step": "Sc(Me-amd)3* → Sc(Me-amd)2* + Me-amd*", "covered_by": "H*, 14 in the cell, or 6.9 a nm²", "abbreviations": {"Me-amd": "N,N'-dimethylacetamidinate, C4H9N2"}, "face": "Al₃Sc(111)", "about": "Part of a network of reactions for the thermal atomic layer deposition of Al3Sc on itself. The slab was cut from the crystal at rev-vdW-DF2's lattice (a = 4.094 Å), and is 7.3 Å thick, with its lowest 50% of atoms held and Al and Sc outermost. In rev-vdW-DF2 it had the lowest surface energy of 9 endings of 5 low-index faces that aren't polar, each in its smallest cell, at chemical potentials midway between those of the film's equilibria with its two neighbouring solids. In rev-vdW-DF2's tests of this slab with Cl, CO and an adatom, a finer k-mesh than the energies' moved an energy of adsorption by up to 0.03 eV (2.3%), a wider cell (where the site was the same) by 0.04 eV (2.8%), and more held layers by 0.11 eV (7.6%), where the percentages are of those energies' mean size.", "method": "Plane-wave PAW DFT in our DFT code. rev-vdW-DF2 made the structures and vibrations, from starts that learned potentials proposed, and r²SCAN+rVV10, optB88-vdW and RPBE are single points on those structures. optB88-vdW is close kin to rev-vdW-DF2, so their agreement shows little. RPBE has no dispersion, so it binds large fragments too weakly, to the slab and to each other. A star marks what is adsorbed. Energies are electronic, with no zero-point energy unless they say so. PET-MAD ran with D3 dispersion. The slab is Al84Sc28, with its lowest 56 atoms held, in a cell of 2.03 nm² by 27.5 Å, with a dipole correction. Its k-mesh is 2×2 shifted for structures and 2×2 shifted for energies, which are extrapolated from a Gaussian smearing of 0.2 eV. Each energy had a search for lower electronic states. rev-vdW-DF2's also tested for a magnet, and the other methods have spin only where it found one. In a bond or a structure the slab's atoms are marked (s) and the layer's (l), and z is from the slab's highest atom under the layer alone. Atoms count as bonded within 1.22 times the sum of their covalent radii plus 0.1 Å, and hollows of different stacking aren't told apart. Wavenumbers are with the slab held still, so by the reduced mass the stretch of a bond to one of its atoms is too low, by up to about half where that atom is much the lighter. The layer is held still too, so the stretch of a heavy atom's bond to one of its light atoms can be several times too low. The layer's copies are spectators, and whatever the equation names is added to them. Every structure has that same count, which stay whole on the slab but are arranged anew, and its energy is taken against the layer alone, as its own search arranged it, which needn't be the lowest way. What is added can squeeze the spectators into the rest of a small cell, which can cost more than on a wide face at this coverage. Only a metal atom that is added, bare or in a complex, may bond to spectators, and not if one of its ligands is their like. Any other bond to one counts as another species, and so as another step. Whether such a layer would form, or last at a process's temperature, isn't tested here. Each reactant and product is at its lowest found, in a cell of its own with the whole layer. But Sc(Me-amd)3* was sought by landing the free molecule, so a lower form may lie behind a barrier. A path may pass through such a form, and the values still count from the given one.", "the_layer_alone_in_rev-vdW-DF2": {"copies_by_their_bonds": {"H to 2 Al and 1 Sc": 14}}, "search": "The learned potential PET-MAD began 32 scans, tried tops in 64 further arrangements of the spectators, and refined the lowest. DFT tried 2 of its lowest paths, and a lower one may exist. Moves between sites, of the spectators too, are taken to be faster than the step.", "known_errors": ["Against 15 barriers of small molecules on Ru, Rh, Ir and NiAl, derived from measurements (three are those of functionals that match molecular beams, one of them RPBE), the mean absolute error was 0.41 eV (46% of the mean size) in rev-vdW-DF2, 0.50 (55%) in r²SCAN+rVV10, 0.35 (39%) in optB88-vdW and 0.16 (18%) in RPBE. On average rev-vdW-DF2 put the 7 from the gas 0.56 eV (77%) too low, the 5 splittings on the surface 0.29 eV (31%) too low and the 3 recombinations 0.28 eV (22%) too high. In rev-vdW-DF2, 29 differences between them of over 0.2 eV (0.87 on average) were 58% off, and 86% had the right sign. So rev-vdW-DF2 missed our pass mark (0.2 eV and 25%, with differences under 50% off and 85% right in sign). RPBE met it. Trends between faces are barely tested. No measured case had a halogen, a precursor or a large ligand, or was on Mo or a silicide.", "In all 26 whole reactions that were checked against tabulated enthalpies (of metal halides, carbonyls and RuO₄), all four methods put the way from the gaseous precursor to the film too far uphill, by a mean 1.6 to 1.9 eV a molecule (47% to 57% of the mean size). Their spread doesn't show this error, and how it's shared among the steps is unknown.", "That check is of clean faces. Among spectators only two values were checked, water's binding among O on Ru and CO's barrier to burning among O on Rh (with 0.44 of a layer, against the measured 0.5), and the mean absolute error was 0.18 eV (20% of the mean size) in rev-vdW-DF2, 0.33 (37%) in r²SCAN+rVV10, 0.18 (21%) in optB88-vdW and 0.27 (30%) in RPBE. These are too few for a pass.", "A lower arrangement may exist. A fragment that is no step's reactant has seldom had such a start.", "Of 161 random states and tops on covered faces, a search twice as long from another seed found one lower by over 0.1 eV for 29 (18%), by 1.12 eV at most, and only a higher one for 25. It found one for 1 of the 2 that had none.", "In 14 random cases with no spin in the narrower cells, VASP's r²SCAN+rVV10 gave the saddles' heights over their two ends within 0.008 eV of this program's on average (1.0% of their mean size), and 0.04 eV at worst."], "outcome": "The top is a saddle that was converged on DFT's forces, with a negative curvature along its mode. DFT relaxations from its two sides gave the structures before and after it. Those could stop at 0.05 eV/Å, so either may be a shelf and no true minimum.", "top_above_the_reactants_eV": {"covered": {"rev-vdW-DF2": 0.32, "r²SCAN+rVV10": 0.33, "optB88-vdW": 0.3, "RPBE": 0.02, "range": "0.31 eV, 128% of their mean size (0.03 eV without RPBE)"}, "clean": {"rev-vdW-DF2": 0.18, "r²SCAN+rVV10": 0.21, "optB88-vdW": 0.17, "RPBE": 0.14}}, "top_above_the_free_molecule_eV": {"covered": {"rev-vdW-DF2": -1.67, "r²SCAN+rVV10": -1.66, "optB88-vdW": -1.9, "RPBE": 1.11, "range": "3.01 eV, 190% of their mean size (0.24 eV without RPBE)", "signs": "differ, but only by RPBE's"}, "clean": {"rev-vdW-DF2": -2.43, "r²SCAN+rVV10": -2.52, "optB88-vdW": -2.61, "RPBE": 0.38}}, "rise_of_the_top_from_the_clean_face_eV": {"rev-vdW-DF2": 0.77, "r²SCAN+rVV10": 0.85, "optB88-vdW": 0.71, "RPBE": 0.72, "range": "0.14 eV, 18% of their mean size (0.14 eV without RPBE)", "signs": "agree"}, "entrance": "PET-MAD pressed the molecule through the layer onto the slab and lifted it off in several ways, and DFT relaxed only the highest point of the lowest one or two, with the height of its centre held and springs that keep its bonds from stretching far, which can raise it. A point whose layer then moved by over 0.8 Å is passed over, so the easiest way in may be lower. It lay 2.9 Å from the slab, and at -0.59 eV against the free molecule in rev-vdW-DF2. So no clear barrier over the gas was seen, but the potential may hide one further in.", "rates": {"about": "By transition-state theory, at kT/h over the highest in free energy of the top and the two sides, with no tunnelling, diffusion or count of equivalent paths. Where two fragments meet, a constant is per site, and is to be multiplied by both coverages. The adsorbate's atoms vibrate harmonically on a rigid slab, with imaginary modes and those under 50 cm⁻¹ raised to that, which understates the entropy of what is loosely bound. They leave out the layer's own vibrations and the entropy of its arrangements. The products apart have no energy here, so no rise to them is counted.", "°C": [200, 300, 400], "forward": {"rev-vdW-DF2_zero_point_change_to_the_top_eV": -0.02, "rev-vdW-DF2_prefactor_over_the_top_at_300_°C_per_s": "5.8e+12", "log10_rate_constant_per_s": {"rev-vdW-DF2": [9.5, 10.1, 10.5], "r²SCAN+rVV10": [9.4, 10.0, 10.4], "optB88-vdW": [9.7, 10.3, 10.7], "RPBE": [12.8, 12.8, 12.8], "range": [3.4, 2.8, 2.4], "range_without_RPBE": [0.3, 0.3, 0.3]}}, "from_the_gas": {"about": "Of an ideal gas that is trapped at every collision, and then either leaves or takes this step, on 15 sites a nm². It assumes a free way to where the path begins, which may be a ready hole in the layer, so the real chance may be orders of magnitude lower.", "collisions_per_site_and_s_at_10_Pa": [4700.0, 4200.0, 3900.0], "log10_chance_per_collision_if_the_way_in_is_free": {"rev-vdW-DF2": [0.0, 0.0, 0.0], "r²SCAN+rVV10": [0.0, 0.0, 0.0], "optB88-vdW": [0.0, 0.0, 0.0], "RPBE": [-23.0, -20.7, -19.1], "range": [23.0, 20.7, 19.1], "range_without_RPBE": [0.0, 0.0, 0.0]}}}, "in_rev-vdW-DF2": {"apart": {"Sc(Me-amd)3*": "Sc to 3 Al; N to 1 Sc (×2); N to 1 Al (×2)"}, "along_the_path": {"before": {"eV_against_the_top_on_the_structures_mesh": -0.03, "parting_Sc1–N42_Å": 2.48, "bonded": "Sc to 1 Al and 1 Sc; N to 1 Sc (×2); N to 1 Al"}, "top": {"eV_against_the_top_on_the_structures_mesh": 0.0, "parting_Sc1–N42_Å": 2.87, "bonded": "Sc to 3 Al; N to 1 Sc (×2); N to 1 Al"}, "after": {"eV_against_the_top_on_the_structures_mesh": -0.12, "parting_Sc1–N42_Å": 3.88, "bonded": "Sc to 3 Al and 1 Sc; N to 1 Sc (×2); N to 1 Al"}}, "at_the_top": {"bonds_to_the_slab_Å": {"Sc1–Al(s)": [2.85, 3.41, 3.44], "N21–Sc(s)": [2.51], "N36–Al(s)": [1.97], "N42–Sc(s)": [2.31]}, "own_bonds_Å": {"Sc1–N6": 2.17, "C2–N6": 1.45, "Sc1–C7": 2.6, "N6–C7": 1.33, "C7–C8": 1.51, "Sc1–N12": 2.19, "C7–N12": 1.34, "N12–C13": 1.45, "Sc1–N21": 2.34, "C17–N21": 1.47, "Sc1–C22": 2.65, "N21–C22": 1.36, "C22–C23": 1.5, "Sc1–N27": 2.2, "C22–N27": 1.32, "N27–C28": 1.45, "C32–N36": 1.47, "N36–C37": 1.34, "C37–C38": 1.51, "C37–N42": 1.34, "N42–C43": 1.47}, "bader_charge_e": -0.47, "bader_charges_e": {"Sc1": 1.79, "C2": 0.36, "N6": -1.2, "C7": 0.98, "C8": 0.0, "N12": -1.19, "C13": 0.37, "C17": 0.32, "N21": -1.2, "C22": 0.96, "C23": 0.01, "N27": -1.23, "C28": 0.35, "C32": 0.32, "N36": -1.36, "C37": 0.98, "C38": 0.01, "N42": -1.21, "C43": 0.31}, "work_function_eV": {"the_layer_alone": 4.2, "with_it": 2.86}, "wavenumbers_cm-1": "37i 24i 35 39 53 60 74 74 82 91 98 100 104 113 121 135 146 149 151 174 179 187 196 203 217 229 239 246 253 260 261 273 289 296 302 313 347 348 353 355 362 421 519 523 538 541 544 550 566 584 599 782 785 801 935 942 947 995 1000 1002 1017 1023 1053 1068 1075 1077 1084 1087 1091 1096 1103 1107 1123 1128 1130 1132 1149 1196 1331 1332 1340 1346 1355 1370 1376 1385 1394 1397 1404 1410 1414 1416 1418 1422 1428 1430 1433 1436 1437 1441 1441 1443 1444 1446 1449 1453 1458 1463 1484 1509 1519 2866 2871 2881 2885 2892 2896 2902 2912 2930 2935 2936 2948 2949 2950 2952 2962 2987 2993 2995 3004 3007 3010 3010 3012 3048 3049 3079", "to_the_nearest_spectators_Å": ["C17–H(l) 2.58", "H4–H(l) 2.77", "H29–H(l) 2.81"], "structure_Å": "Sc1 0.00 0.00 2.52; C2 -3.10 -0.83 3.81; H3 -3.84 -0.09 4.16; H4 -3.40 -1.14 2.80; H5 -3.18 -1.72 4.47; N6 -1.76 -0.30 3.76; C7 -1.10 0.05 4.87; C8 -1.69 -0.10 6.24; H9 -1.59 -1.14 6.58; H10 -1.20 0.54 6.98; H11 -2.77 0.13 6.23; N12 0.14 0.53 4.64; C13 1.02 0.86 5.73; H14 1.31 -0.01 6.34; H15 1.95 1.29 5.32; H16 0.60 1.62 6.42; C17 3.36 -0.31 3.28; H18 4.29 -0.85 3.02; H19 3.51 0.74 2.97; H20 3.24 -0.33 4.38; N21 2.18 -0.84 2.59; C22 1.65 -1.98 3.13; C23 2.43 -2.92 3.99; H24 2.26 -2.69 5.06; H25 2.10 -3.96 3.82; H26 3.50 -2.85 3.79; N27 0.36 -2.14 2.86; C28 -0.39 -3.27 3.38; H29 -1.42 -3.21 3.01; H30 -0.41 -3.27 4.48; H31 0.03 -4.23 3.04; C32 2.17 3.80 3.07; H33 2.27 3.29 4.04; H34 2.18 4.89 3.22; H35 3.07 3.53 2.48; N36 0.99 3.34 2.33; C37 -0.18 3.22 2.97; C38 -0.38 3.86 4.32; H39 0.52 4.35 4.69; H40 -0.72 3.13 5.07; H41 -1.17 4.62 4.23; N42 -1.21 2.60 2.37; C43 -2.49 2.63 3.09; H44 -2.93 3.64 3.10; H45 -2.40 2.28 4.13; H46 -3.20 1.97 2.58; Al(s) -2.25 -0.32 -0.02; Al(s) 0.51 0.61 -0.22; Al(s) -0.02 -2.28 -0.06; Sc(s) 2.68 -1.27 0.17; Al(s) 1.14 3.38 0.36; Sc(s) -1.64 2.45 0.11; H(l) 3.99 0.15 0.82; H(l) -4.55 -2.84 0.95; H(l) -2.21 -4.92 0.93"}}, "notes": ["Sc(Me-amd)3* is bound differently on the clean face (Sc to 3 Al and 1 Sc; N to 1 Sc (×2); N to 1 Al), so the two faces' values are of unlike states.", "In RPBE the reactant lies above the free molecule at this structure, so barriers and rates from that state mean little there."], "run_times": ["a search for a fragment's layers with the learned potential PET-MAD (160 atoms): 3,886 s on 16 vCPUs (AMD EPYC).", "anneals by molecular dynamics, and relaxations with a learned potential, and not DFT (126 atoms): 134 s on one shared H100.", "relaxations with a learned potential, and not DFT (126 atoms): 1 s on one shared H100.", "rev-vdW-DF2 relaxation of a slab in our DFT code, 5 runs (126 atoms): 63 to 118 s each on 16 vCPUs (AMD EPYC, Intel Xeon).", "rev-vdW-DF2 single point on a slab in our DFT code, with a search for lower electronic states, 4 runs (126 to 172 atoms): 46 to 339 s each on 16 vCPUs (AMD EPYC, Intel Xeon).", "a search for a fragment's poses with the learned potential PET-MAD (158 atoms): 4,463 s on 16 vCPUs (AMD EPYC).", "a search for a step's saddles with the learned potential PET-MAD, 2 runs (158 to 172 atoms): 2,830 to 4,762 s each on 16 vCPUs (AMD EPYC, Intel Xeon).", "a search for a fragment's poses among spectators with the learned potential PET-MAD (172 atoms): 2,567 s on 16 vCPUs (AMD EPYC).", "rev-vdW-DF2 search for a saddle and its ends in our DFT code, with the learned potential PET-MAD choosing the steps (172 atoms): 2,027 s on 16 vCPUs (Intel Xeon).", "r²SCAN+rVV10 single point on a slab in our DFT code, with a search for lower electronic states, 2 runs (126 to 172 atoms): 152 to 170 s each on 16 vCPUs (AMD EPYC).", "optB88-vdW single point on a slab in our DFT code, with a search for lower electronic states, 2 runs (126 to 172 atoms): 50 to 106 s each on 16 vCPUs (AMD EPYC, Intel Xeon).", "RPBE single point on a slab in our DFT code, with a search for lower electronic states, 2 runs (126 to 172 atoms): 34 to 40 s each on 16 vCPUs (AMD EPYC).", "rev-vdW-DF2 force constants of an adsorbate by finite differences in our DFT code, 8 runs (172 atoms): 921 to 3,801 s each on 16 vCPUs (AMD EPYC, Intel Xeon)."]}